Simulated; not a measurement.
{"formula": "Li2V(CO3)2", "space_group": "P2_1/c", "property": "relaxed structure and formation energy", "method": {"name": "r²SCAN+U (U = 1 eV on V)", "program": "dft", "known_error": "On oxides and halides with a U in our tests, it missed measured formation enthalpies by 0.03 eV per atom and volumes by 1% on average. Its competing phases and elements may have used any of our builds. Put on one zero, their energies agreed within 0.13 meV per atom in nine of ten, but about one magnetic run in fifty ended in another state."}, "notes": ["The hull is built from a list of measured and predicted phases of these elements, in the same method. Most of those were relaxed by a learned potential and then loosely by DFT, which in a few left the potential's cell as it was.", "The energies of the metals with a U, and of O₂, F₂ and Cl₂, each have a shift that is fitted to measured formation enthalpies.", "A label such as O1 counts that element's sites, in the structure's order.", "The formation energy is relative to bcc Li, V's fitted energy, graphite and O₂'s fitted energy.", "In our tests on oxides, the gap in r²SCAN with a U missed measured ones by 0.5 eV on average, and was about as often too wide as too narrow.", "r²SCAN+U can choose the wrong magnetic order, or give one to a crystal that really has none."], "caution": "Some of these results are doubtful; see the notes after them.", "structure": {"cell": {"a": 4.845, "b": 5.737, "c": 9.279, "beta": 119.17}, "sites": [["Li", "4e", 0.318, 0.242, 0.7991], ["V", "2a", 0, 0, 0], ["C", "4e", 0.3689, 0.7889, 0.3649], ["O", "4e", 0.1105, 0.7458, 0.3644], ["O", "4e", 0.3665, 0.5996, 0.7424], ["O", "4e", 0.3652, 0.2268, 0.013]], "relaxed_in": "r²SCAN+U (U = 1 eV on V)", "before_relaxation": {"source": "a calculated one from the Materials Project", "space_group": "P2_1/c", "cell": {"a": 4.904, "b": 6.384, "c": 9.482, "beta": 118.64}, "sites": [["Li", "4e", 0.3093, 0.2188, 0.8271], ["V", "2a", 0, 0, 0], ["C", "4e", 0.3436, 0.7332, 0.3291], ["O", "4e", 0.0884, 0.675, 0.3277], ["O", "4e", 0.3346, 0.678, 0.7038], ["O", "4e", 0.39, 0.2019, 0.0444]]}}, "values": {"formation_energy_eV_per_atom": -1.977, "energy_above_hull_meV_per_atom": 65, "band_gap_eV": 3.06, "gap_is_direct": true, "least_direct_gap_eV": 3.06, "density_g_per_cm3": 2.73, "volume_Å3_per_atom": 10.24, "magnetic_order": "antiferromagnetic", "kind_of_order_is_decided_in_this_method": true, "net_moment_μB_per_formula_unit": 0.0, "dimensions_of_bonding": 3, "is_polar": false, "nearest_neighbours_Å": {"C–O": 1.27, "Li–O": 1.88, "V–O": 2.12}, "neighbours": {"Li": "4 O at 1.88 to 2.16 Å [LiO₄, with angles of 89 to 122°; 1 more O at 2.78 Å]", "V": "6 O (2 at 2.12, 2 at 2.15 and 2 at 2.16 Å) [VO₆ octahedron, angles 82 to 98°]", "C": "3 O (1 at 1.27, 1 at 1.28 and 1 at 1.30 Å)", "O1": "1 C at 1.27 Å, 1 Li at 1.88 Å and 1 V at 2.12 Å", "O2": "1 C at 1.30 Å, 2 Li at 1.93 and 2.16 Å and 1 V at 2.16 Å", "O3": "1 C at 1.28 Å, 1 Li at 1.89 Å and 1 V at 2.15 Å"}, "shortest_distances_of_other_pairs_Å": {"Li–V": 2.85, "Li–Li": 3.71}, "lowest_mixture_of_other_formulas": [{"formula": "LiV(CO3)2", "space_group": "R-3", "share_of_atoms": 0.428, "formation_energy_eV_per_atom": -1.974, "structure_is_from": "the Materials Project"}, {"formula": "Li2CO3", "space_group": "C2/c", "share_of_atoms": 0.417, "formation_energy_eV_per_atom": -2.098, "structure_is_from": "the Materials Project"}, {"formula": "V3O5", "space_group": "P-1", "share_of_atoms": 0.128, "formation_energy_eV_per_atom": -2.519, "structure_is_from": "the Materials Project"}, {"formula": "C", "share_of_atoms": 0.027}], "energy_above_that_mixture_meV_per_atom": 65}, "notes_on_the_results": {"notes": ["DFT reaches this structure both by itself and after a learned potential has taken the relaxation's first steps. No distortion of lower symmetry was looked for, except any that an order of spins or orbitals brings, so the crystal may be unstable against one.", "The crystal's relaxation moved far from the starting structure.", "Through its 4 O, Li shares an edge with 1 V, and corners with 2 Li (Li–O–Li 130°), 2 V and 4 C. Through its 6 O, V shares edges with 2 Li, and corners with 4 Li and 6 C. Through its 3 O, C shares corners with 4 Li and 3 V.", "Another structure of this formula, one from the Materials Project in space group R-3, lies 5 meV per atom below the crystal. That structure has a formation energy of −1.983 eV per atom and 9.4 Å³ per atom, and is listed with 11 atoms in its primitive cell. On its own mesh of k-points, that structure's gap is 2.3 eV in r²SCAN+U (a full calculation may find another magnetic order, and a gap that differs by about 1 eV).", "Occupations of the d shells' natural orbitals, out of 1 for each spin, with U = 1 eV on V: V, majority 0.99 × 2, 0.97, 0.14, 0.13 and minority 0.12, 0.11, 0.03 × 2, 0.02.", "The band gap is direct, at the zone-boundary point k = (0.5, 0.5, −0.5). Here k is in the reciprocal axes of the conventional cell."]}, "run_times": {"relaxation_and_ground_state": ["The learned potential PET-OMat, first guess at the structure, which DFT may not use (22 atoms): 16 s on 4 vCPUs (AMD EPYC).", "r²SCAN+U single point, 9 runs (22 atoms): from 11 s (30 k-points, light settings) to 26 s (40 k-points, spin-polarised) on 4 vCPUs (Intel Xeon), summing to 2.6 min.", "r²SCAN+U single point, 16 runs (spin-polarised): from 7 s (22 atoms, 30 k-points, light settings) to 30 s (22 atoms, 180 k-points) on 16 vCPUs (Intel Xeon), summing to 3.4 min.", "r²SCAN+U relaxation, 5 runs (22 atoms, spin-polarised): from 9 s (30 k-points, 2 steps) to 32 s (40 k-points, 13 steps) on 16 vCPUs (Intel Xeon), summing to 81 s.", "r²SCAN+U single point with band energies, 2 runs (22 atoms, 180 k-points, spin-polarised): 40 s (bands at 77 k-points) and 59 s (bands at 161 k-points) on 16 vCPUs (Intel Xeon).", "Together these used 1.9 vCPU-hours."]}}